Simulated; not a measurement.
{"what": "Modifying a surface, as before an etch: added F, on bare Ag(100)", "coverage": "4 F atoms in the cell, which is 3.0 per nm², or 1/4 for each (1×1) cell of the unreconstructed face", "series": "The coverage changes, through 1, 4, 8, 12, 16, 24 and 32 in the cell.", "method": "Plane-wave PAW DFT in our DFT code, with a smooth cutoff centred on 570 eV, a Γ-centred 3×3 mesh, a dipole correction, and Gaussian smearing of 0.2 eV, extrapolated to zero. Slabs and gases were relaxed in r²SCAN+rVV10. RPBE and rev-vdW-DF2 are single points on the r²SCAN+rVV10 structures and lattice, and of those only rev-vdW-DF2 has dispersion. The cell keeps the untreated lattice, so a modified layer can be strained. Energies have no zero-point, thermal or spin–orbit terms, and none is a barrier. Each slab's energy had a search for lower electronic states, spin-polarised ones included. Each gas is the lowest of a few shapes, in each functional's own lowest spin, which needn't be the measured ground state.", "starting_surface": "Ag₈₀, over 132.9 Å². The slab was cut from the bulk crystal, with 5 atomic layers. The lowest 2 are held at the bulk's places.", "search": "Basin hopping with short anneals, on the learned potentials PET-MAD-XS and PET-MAD-S (1.6), which have no spin, tried 8,386 structures, with the added atoms on the surface, in its bonds and beneath it. The lowest structures with other added elements were also tried here, first on a learned potential. The structure shown was missed by this coverage's own search, and made from the lowest with another element in the added one's place. The surface's own atoms could move, but none was added or lost. A structure didn't count if a molecule had come off, if two like added atoms had bonded, if one lay among the held atoms, or if it stood over 6 Å above the starting top. DFT calculated 17 of them and relaxed 10, with PET-MAD-S choosing the optimiser's steps. DFT ranked them without spin, apart from the few that had a search for lower states. The lowest in this cell needn't be the real surface's form, nor one that it can reach.", "known_errors": "This kind's check against measurements passed for structures, and missed for energies and levels. In r²SCAN+rVV10, 25 bond lengths of adatoms on metals, Si and Ge were off by a mean 1.3% (0.03 Å), and the commonest site was right in all 30 layers, though for I on Ni(100) the lowest structure was a rebuilt one, and not the measured overlayer. It overbound H, O, Cl and I on metals by a mean 12% of the bond to the free atom (0.41 eV in 14 cases, against a mark of 8%), and by 28% in the four with a halogen. On those 14, rev-vdW-DF2 erred by 12% and RPBE by 5%. They take the lowest calculated coverage, which can be below the measured one. In r²SCAN+rVV10, eight changes of a work function, ionisation energy or electron affinity were off by a mean 38% (0.51 eV, against a mark of 25%), and 11 of 12 measured signs were right. The largest error was 87% (2.6 eV), for O on diamond, where the search found a rebuilt layer that the real surface needn't have. Against nine measured enthalpies of reactions among main-group gases, the bare electronic energies were off by a mean 2% (0.16 eV) in r²SCAN+rVV10, 8% in RPBE, 5% in rev-vdW-DF2 and 2% in HSE06. Against four of tungsten's fluorides, which also lack spin–orbit coupling, r²SCAN+rVV10 overbound by a mean 7% (0.9 eV). Removal energies haven't been checked against measurements, and aren't etch rates. They can jump by several eV between coverages, with how well the hole heals. Of about 1,600 whose remaining atoms another calculation also reached, a fifth were over 10% lower with the rest in its lowest known form. RPBE's removal energies can be far below the others'. In one test each on Si, TiN and HfO₂, relaxing the slabs in RPBE at its own volume raised them by 1, 5 and 19% (up to 0.65 eV), which closed under a fifth of that difference. A second search, twice as hard and from another seed, ended over 0.05 eV a cell above or below the first in 3 of 78 plain overlayers, and in 33 of 76 rebuilt layers. Those 33 differed by a median 3% of the mean reaction energy (0.04 eV), and four by over 10%. On the same structures and one k-point, VASP differed from our DFT code by a mean 0.7% in both 173 reaction energies (0.01 eV) and 100 removal energies (0.03 eV).", "lowest_structure_in_r²SCAN+rVV10": "The added atoms lie on the surface, and break none of its back bonds.", "reaction_energies_eV (negative is downhill)": [{"reaction": "1/2 F₂(g) → F(surface)", "mean_from_the_starting_surface": {"r²SCAN+rVV10": -3.05, "RPBE": -2.38, "rev-vdW-DF2": -2.67}, "methods_on_its_sign": "they agree", "mean_from_1_to_4_in_the_cell": {"r²SCAN+rVV10": -3.05, "RPBE": -2.4, "rev-vdW-DF2": -2.67}}, {"reaction": "F(g) → F(surface)", "mean_from_the_starting_surface": {"r²SCAN+rVV10": -3.91, "RPBE": -3.36, "rev-vdW-DF2": -3.85}, "methods_on_its_sign": "they agree"}, {"reaction": "HF(g) → F(surface) + 1/2 H₂(g)", "mean_from_the_starting_surface": {"r²SCAN+rVV10": -0.24, "RPBE": 0.32, "rev-vdW-DF2": 0.04}, "methods_on_its_sign": "they disagree"}], "taking_off_an_atom": {"about": "The energy to take one atom of the surface into the gas, alone or with ligands from within 5 Å. PET-MAD-S ranked up to 12 unlike atoms that have enough within that reach, mostly with only their own and the nearest others, and DFT relaxed what the easiest of those left behind. That had no further search, so each value is an upper bound on its reaction's energy in this cell. A lone atom was taken from a modified site. Bonds and moves are net changes, since a like atom can drop into the hole. Only these products were tried.", "from_this_surface": [{"leaves_as": "Ag(g)", "its_unpaired_electrons_in_r²SCAN+rVV10": 1, "energy_eV": {"r²SCAN+rVV10": 3.51, "RPBE": 2.17, "rev-vdW-DF2": 3.04}, "methods_on_the_sign": "they agree", "bonds_cut": {"Ag–Ag": 8, "Ag–F": 2}, "atoms_tried": 3, "largest_move_of_the_rest_Å": 0.19}], "from_the_starting_surface": [{"leaves_as": "Ag(g)", "its_unpaired_electrons_in_r²SCAN+rVV10": 1, "energy_eV": {"r²SCAN+rVV10": 3.69, "RPBE": 2.36, "rev-vdW-DF2": 3.23}, "methods_on_the_sign": "they agree", "bonds_cut": {"Ag–Ag": 8}, "atoms_tried": 1, "largest_move_of_the_rest_Å": 0.04}]}, "the_modified_layer": {"about": "All in r²SCAN+rVV10, as means over each group. For the surface's own atoms, two numbers are the values before and after the modification. Bonds are judged by distance. A back bond joins two of the starting surface's atoms, other than H and terminal groups, and counts as broken once it's 25% longer or another atom has gone into it. ICOHP (more negative for a stronger covalent bond, and not a bond energy) and the bond order ICOBI come from our DFT code's own, still provisional projection, and compare only between bonds of the same elements. Bader's charges are left out where their basins are in doubt. Löwdin's depend on the projection, and show only trends.", "added_atoms": [{"atoms": "4 F, bonded to 4 Ag", "height_over_those_Å": 1.21, "Bader_charge_e": -0.73, "Löwdin_charge_e": -0.7, "F–Ag": {"length_Å": 2.404, "ICOHP_eV": -0.56, "ICOBI": 0.08}}], "lowest_and_highest_added_atom_over_the_starting_top_Å": [1.23, 1.23], "mean_distance_to_the_nearest_like_added_atom_Å": {"F": 4.18}, "the_surface's_atoms": [{"atoms": "12 Ag, bonded to 1 F of the added atoms", "rise_Å": 0.02, "Bader_charge_e": [-0.02, 0.16], "change_of_Löwdin_charge_e": 0.16, "back_bonds_an_atom": {"before": 8.0, "kept": 8.0}, "kept_back_bonds": {"to": "Ag", "length_Å": [2.87, 2.877], "ICOHP_eV": [-0.65, -0.62], "ICOBI": [0.105, 0.1]}}, {"atoms": "2 Ag, bonded to 2 F of the added atoms", "rise_Å": 0.01, "Bader_charge_e": [-0.02, 0.3], "change_of_Löwdin_charge_e": 0.29, "back_bonds_an_atom": {"before": 8.0, "kept": 8.0}, "kept_back_bonds": {"to": "Ag", "length_Å": [2.87, 2.896], "ICOHP_eV": [-0.65, -0.56], "ICOBI": [0.105, 0.091]}}], "broken_back_bonds_in_the_cell": 0}, "levels_eV": {"work_function_before_and_after": {"r²SCAN+rVV10": [4.28, 5.03], "RPBE": [4.05, 4.81], "rev-vdW-DF2": [4.53, 5.29]}, "its_change": {"r²SCAN+rVV10": 0.75, "RPBE": 0.76, "rev-vdW-DF2": 0.77}}, "other_structures": {"others_that_r²SCAN+rVV10_relaxed_to_within_0.01_to_0.2_eV_a_cell": 7, "some_with_other_sites_or_bonds (which needn't be the next lowest)": [{"r²SCAN+rVV10_energy_above_this_one_eV_a_cell": 0.52, "added_atoms": "4 F bonded to 4 Ag. Broken bonds of the surface's own: 8. New ones: 8."}]}, "structure": {"about": "Relaxed in r²SCAN+rVV10, in Cartesian Å, and without its 48 deepest atoms.", "cell": [[11.53, 0.0, 0.0], [0.0, 11.53, 0.0], [0.0, 0.0, 28.0]], "added": ["F 8.68 0.04 11.35", "F 11.49 5.80 11.35", "F 2.92 2.85 11.35", "F 5.73 8.61 11.35"], "others": ["Ag 10.05 7.25 10.14", "Ag 10.13 1.48 10.14", "Ag 4.28 7.17 10.14", "Ag 4.36 1.40 10.14", "Ag 7.19 1.49 10.14", "Ag 10.04 4.31 10.14", "Ag 4.27 10.10 10.14", "Ag 7.22 7.16 10.14", "Ag 1.46 7.26 10.14", "Ag 1.43 1.39 10.14", "Ag 4.37 4.34 10.14", "Ag 10.14 10.08 10.14", "Ag 7.21 10.09 10.13", "Ag 1.44 4.33 10.13", "Ag 7.21 4.32 10.10", "Ag 1.44 10.09 10.09", "Ag 0.00 2.89 8.14", "Ag 5.77 11.53 8.14", "Ag 8.64 8.65 8.14", "Ag 2.88 5.76 8.14", "Ag 8.67 2.88 8.12", "Ag 8.65 5.78 8.12", "Ag 2.89 8.63 8.12", "Ag 5.76 2.86 8.12", "Ag 2.90 0.00 8.12", "Ag 5.75 5.77 8.12", "Ag 11.51 8.64 8.12", "Ag 11.53 0.02 8.12", "Ag 0.01 5.76 8.09", "Ag 5.77 8.66 8.09", "Ag 8.64 11.52 8.09", "Ag 2.87 2.89 8.09"]}, "run_times": ["r²SCAN+rVV10 relaxation of the starting surface in our DFT code, with other functionals' single points (80 atoms): 1,541 s on 16 vCPUs (AMD EPYC).", "r²SCAN+rVV10 relaxations of a gas in our DFT code, with other functionals' single points, 5 runs (1 to 2 atoms): 29 to 1,851 s each on 8 vCPUs (AMD EPYC).", "relaxations with the treatment undone, on the learned potential PET-MAD-S (1.6): 21 s on 32 vCPUs (AMD EPYC 9755).", "r²SCAN+rVV10 relaxations of the surfaces that products leave behind, in our DFT code, with other functionals' single points, 2 runs (79 to 83 atoms): 835 to 2,033 s each on 32 vCPUs (AMD EPYC, AMD EPYC 9755).", "basin hopping on the learned potentials PET-MAD-XS and PET-MAD-S (1.6), 2 runs (84 atoms): 761 to 1,099 s each on 16 vCPUs (AMD EPYC).", "r²SCAN+rVV10 relaxations of a coverage's candidates in our DFT code, with other functionals' single points, 2 runs (84 atoms): 2,071 to 4,250 s each on 32 vCPUs (AMD EPYC, AMD EPYC 9755).", "relaxations with a learned potential, and not DFT, 3 runs (84 atoms): 1 s each on one shared H100."]}